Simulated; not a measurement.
{"formula": "CaTiSn(PO4)3", "space_group": "R3c", "property": "orbital make-up of the electronic states", "method": {"name": "r²SCAN+U (U = 1.4 eV on Ti), with Löwdin's projections of the states", "program": "our DFT code", "known_error": "In our tests on eleven compounds of Cr to Ni, VASP's U, which acts on other orbitals than our DFT code's, gave the d states 1 to 9 points more of the valence edge, in one made the lowest empty state another band's, and moved the d states' centre up by up to 0.4 eV and the anion's p down by up to 0.6 in the five where those were compared, while another choice of orbitals often changes a share by 10 to 60% of itself."}, "notes": ["Our DFT code projects the states on free atoms' orbitals, made orthogonal by Löwdin's method, and our own script averages over energy, so counts and shares are approximate.", "A shell's centre is the mean energy of the middle 80% of its filled states, over all its element's atoms, and its marks are the means around their 10% and 90% points. Its count includes its share of the bonds, so a formally empty shell has one too.", "Energies are from the valence-band top, and states are counted down to −12 eV, or −17 for Sn 5s. A shell may have gaps between its marks, so its centre is a mean and needn't be a level. Weight in a distant band can pull a mark far out, and the centre too.", "The U lowers the filled states of the shell that it acts on and raises the empty ones, so these figures depend on its size.", "The shares of the highest filled and the lowest empty state are means over any states that are degenerate with them. Those within 0.3 eV can differ, since a flatter band nearby can outweigh that state.", "The rest of the states lies in shells that aren't named, such as most elements' outer s, or in no orbital, as between the atoms. Most metals' empty p shells aren't projected on, so their neighbours' counts and shares take in part of that weight.", "The empty d shell of Ca is projected on for the shares, and not for the counts.", "The d shell of Ca is wide enough to take in part of the neighbours' states, so its weight in the filled states can be too high.", "These states are calculated without spin–orbit coupling, which would split Sn 5p.", "The remaining notes are on the crystal's structure and ground state.", "r²SCAN+U can choose the wrong magnetic order, or give one to a crystal that really has none.", "A U can give moments to a compound with one d electron that really has none, as it does the metal SrVO₃, and VO₂, whose ions really pair."], "caution": "Some of these results are doubtful; see the notes after them.", "values": {"filled_shells": {"Ti 3d": {"electrons_per_atom": 2.1, "centre_eV": -3.46, "lower_mark_eV": -8.4, "upper_mark_eV": 0.0}, "Sn 5s": {"electrons_per_atom": 0.6, "centre_eV": -11.08, "lower_mark_eV": -12.5, "upper_mark_eV": -6.6}, "Sn 5p": {"electrons_per_atom": 0.9, "centre_eV": -8.45, "lower_mark_eV": -10.9, "upper_mark_eV": -5.2}, "P 3p": {"electrons_per_atom": 1.0, "centre_eV": -7.65, "lower_mark_eV": -9.0, "upper_mark_eV": -5.2}, "O 2p": {"electrons_per_atom": 5.0, "centre_eV": -5.37, "lower_mark_eV": -8.9, "upper_mark_eV": -3.2}}, "shares_within_0.3_eV_of_the_valence_band_top_percent": {"Ti 3d": 83, "O 2p": 12, "P 3p": 1, "Ca 3d": 1, "the rest": 3}, "shares_within_0.3_eV_of_the_conduction_band_bottom_percent": {"Sn 5s": 41, "O 2p": 11, "Ti 3d": 10, "P 3p": 5, "Sn 5p": 1, "Ca 3d": 1, "the rest": 32}, "shares_of_the_highest_filled_state_percent": {"Ti 3d": 82, "O 2p": 13, "P 3p": 1, "the rest": 3}, "shares_of_the_lowest_empty_state_percent": {"Sn 5s": 46, "O 2p": 10, "P 3p": 6, "the rest": 38}, "other_spins_edge_below_the_valence_band_top_eV": 2.56, "other_spins_edge_above_the_conduction_band_bottom_eV": 0.01, "top_and_bottom_have_opposite_spins": true}, "structure": {"cell": {"a": 8.71, "c": 21.933}, "sites": [["Ca", "6a", 0, 0, 0.0002], ["Ti", "6a", 0, 0, 0.1425], ["Sn", "6a", 0, 0, 0.3494], ["P", "18b", -0.003, 0.2917, 0.2455], ["O", "18b", 0.0022, 0.1981, 0.1883], ["O", "18b", 0.0201, 0.1835, 0.9136], ["O", "18b", 0.1442, 0.4569, 0.9713], ["O", "18b", 0.1624, 0.4764, 0.2467]], "relaxed_in": "r²SCAN+U (U = 1.4 eV on Ti)", "starting_structure": "a calculated one from the Materials Project"}, "ground_state": {"method": "r²SCAN+U", "program": "our DFT code", "energy_above_hull_meV_per_atom": 17, "magnetic_order": "ferromagnetic", "kind_of_order_is_decided_in_this_method": false}, "notes_on_the_results": {"notes": ["What a shell has below the lowest energy that is counted, as in the 2s bands of N, O and F, is left out, so its count can be short. That limit may run through a band here, so the marks and centres of Sn 5p may depend on it.", "The remaining notes are on the crystal's structure and ground state.", "The magnetic order is undecided, since the lowest states are too close to rank with confidence.", "The gap depends on the order: in r²SCAN+U and on the same k-points, another state, with opposed spins and no net moment, has a gap that is 0.06 eV wider.", "The electrons with a U may settle in several states, and this is the lowest that a search found in this cell."]}, "run_times": {"this_property": ["Our DFT code, r²SCAN+U single point with density of states, 2 runs (36 atoms, 4×4×4 k-mesh, 8×8×8 k-mesh for the density of states, spin-polarised): 3.1 to 3.3 min each on 16 vCPUs (AMD EPYC).", "Of these, the runs added for the analysis of the shells (methods run: r²SCAN+U) used 53 vCPU-minutes.", "Of these, the runs added for the analysis of the band edges (methods run: r²SCAN+U) used 50 vCPU-minutes.", "A calculation may also rest on runs that weren't added for it."]}}